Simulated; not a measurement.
{"formula": "Sr2AcUO6", "space_group": "P2_1/c", "property": "relaxed structure and formation energy", "method": {"name": "r²SCAN+U (U = 1 eV on uranium)", "program": "dft", "known_error": "On oxides and halides of Ce and uranium in our tests, it missed measured formation enthalpies by 0.04 eV per atom on average."}, "notes": ["A learned potential took the relaxation's first steps, and DFT finished it. No distortion of lower symmetry was looked for, except any that an order of spins or orbitals brings, so the crystal may be unstable against one.", "The values with spin–orbit coupling rest on a further run, with no atom moved and the spins started along c. All the others leave it out.", "The hull is built from a list of measured and predicted phases of these elements, in the same method. Most of those were relaxed by a learned potential and then loosely by DFT, which in a few left the potential's cell as it was.", "The energies of the metals with a U, and of O₂, F₂ and Cl₂, each have a shift that is fitted to measured formation enthalpies.", "A label such as O1 counts that element's sites, in the structure's order.", "Our list of phases has no other structure of this formula, so none was compared.", "The moments on uranium are the spins alone, without the orbital moment, which opposes the spin and is usually as large or larger. The real moments on uranium, and their order, may be quite different, or they may vanish.", "Actinium and uranium have no stable isotopes, so this crystal is radioactive.", "The formation energy isn't corrected for spin–orbit coupling.", "In our tests on UO₂, CeO₂ and CeF₃, the gap in r²SCAN+U was about 1 to 3 eV too narrow (against the measured gaps in Chen and Kaltsoyannis, J. Phys. Chem. C 126, 11426, 2022; Lukens et al., Chemical Science, 2023; and Itoh et al., Journal of Luminescence, 2009).", "With spin–orbit coupling a gap in r²SCAN+U is usually too narrow, so it needn't be nearer the real one than the gap without.", "r²SCAN+U can choose the wrong magnetic order, or give one to a crystal that really has none."], "caution": "Some of these results are doubtful; see the notes after them.", "structure": {"cell": {"a": 6.087, "b": 6.327, "c": 10.687, "beta": 124.75}, "sites": [["Sr", "4e", 0.2566, 0.048, 0.7434], ["Ac", "2a", 0, 0, 0], ["U", "2d", 0.5, 0, 0.5], ["O", "4e", 0.149, 0.0655, 0.2708], ["O", "4e", 0.264, 0.6764, 0.0537], ["O", "4e", 0.4018, 0.2183, 0.0773]], "relaxed_in": "r²SCAN+U (U = 1 eV on uranium)", "before_relaxation": {"source": "a calculated one from the Alexandria database", "space_group": "P2_1/c", "cell": {"a": 6.124, "b": 6.349, "c": 10.742, "beta": 124.65}, "sites": [["Sr", "4e", 0.2573, 0.0464, 0.7443], ["Ac", "2a", 0, 0, 0], ["U", "2d", 0.5, 0, 0.5], ["O", "4e", 0.1512, 0.0623, 0.2706], ["O", "4e", 0.2664, 0.6781, 0.0544], ["O", "4e", 0.3984, 0.2182, 0.0749]]}}, "values": {"formation_energy_eV_per_atom": -3.5, "energy_above_hull_meV_per_atom": 21, "band_gap_eV": 2.71, "gap_is_direct": true, "least_direct_gap_eV": 2.71, "density_g_per_cm3": 7.23, "volume_Å3_per_atom": 16.91, "magnetic_order": "ferromagnetic", "kind_of_order_is_decided_in_this_method": false, "net_moment_μB_per_formula_unit": 1.0, "band_gap_with_spin_orbit_eV": 2.46, "dimensions_of_bonding": 3, "is_polar": false, "nearest_neighbours_Å": {"U–O": 2.14, "Ac–O": 2.46, "Sr–O": 2.49}, "neighbours": {"Sr": "8 O at 2.49 to 3.33 Å [1 more O at 3.77 Å]", "Ac": "6 O (2 at 2.46, 2 at 2.50 and 2 at 2.52 Å) [AcO₆ octahedron, angles 83 to 97°]", "U": "6 O (2 at 2.14, 2 at 2.18 and 2 at 2.19 Å) [UO₆ octahedron]", "O1": "1 U at 2.18 Å, 2 Sr at 2.49 and 2.59 Å and 1 Ac at 2.52 Å", "O2": "1 U at 2.14 Å, 1 Ac at 2.46 Å and 3 Sr (1 at 2.50, 1 at 3.01 and 1 at 3.05 Å)", "O3": "1 U at 2.19 Å, 1 Ac at 2.50 Å and 3 Sr (1 at 2.51, 1 at 2.81 and 1 at 3.33 Å)"}, "shortest_distances_of_other_pairs_Å": {"Sr–Ac": 3.57, "Sr–U": 3.64}, "lowest_mixture_of_other_formulas": [{"formula": "Sr4U2O9", "space_group": "P2_1/c", "share_of_atoms": 0.5, "formation_energy_eV_per_atom": -3.45, "structure_is_from": "the Materials Project"}, {"formula": "Ac3UO7", "space_group": "Cmcm", "share_of_atoms": 0.367, "formation_energy_eV_per_atom": -3.789, "structure_is_from": "Alexandria"}, {"formula": "SrO", "space_group": "Fm-3m", "share_of_atoms": 0.133, "formation_energy_eV_per_atom": -3.05, "structure_is_from": "the Materials Project"}], "energy_above_that_mixture_meV_per_atom": 21}, "notes_on_the_results": {"notes": ["Another state ties with parallel spins, which are shown by convention.", "The lowest orders that were compared lie within 1 meV per magnetic atom of each other, so in this method the crystal would order only below about 10 K, if at all, unless other pairs of spins couple more strongly.", "Through its 8 O, Sr shares faces with 1 Ac and 1 U, edges with 4 Sr, 2 Ac and 2 U, and corners with 6 Sr, 1 Ac and 1 U. Through its 6 O, Ac shares faces with 2 Sr, edges with 4 Sr, and corners with 2 Sr and 6 U. Through its 6 O, U shares faces with 2 Sr, edges with 4 Sr, and corners with 2 Sr and 6 Ac.", "The formation energy is relative to fcc Sr (ferromagnetic in r²SCAN, unlike the real metal; the moments lower that metal by about 8 meV per Sr atom), fcc Ac, uranium's fitted energy and O₂'s fitted energy.", "The magnetic order is undecided, since the lowest states are too close to rank with confidence.", "The gap depends on the order: in r²SCAN+U and on the same k-points, another state, with opposed spins and no net moment, has a gap that is 0.11 eV wider.", "Occupations of the f shells' natural orbitals, out of 1 for each spin, with U = 1 eV on uranium: U, majority 1.00, 0.24, 0.22 × 2, 0.08 × 2, 0.07 and minority 0.19, 0.17 × 2, 0.08 × 2, 0.07, 0.00. These 5f orbitals are found without spin–orbit coupling, which would mix them, so the real states are combinations of them.", "The electrons with a U may settle in several states, and this is the lowest that a search found in this cell.", "The band gap is direct, at the zone-boundary point k = (0.5, 0, −1). Both edges of the gap belong to the majority spin. The valence bands are as high at Γ, to within 0.01 eV. Here k is in the reciprocal axes of the conventional cell."]}, "run_times": {"relaxation_and_ground_state": ["The learned potential PET-OMat, first guess at the structure, which DFT may not use (20 atoms): 9 s on 4 vCPUs (AMD EPYC).", "r²SCAN+U single point, 10 runs (20 atoms): from 24 s (36 k-points, light settings) to 92 s (36 k-points, spin-polarised) on 4 vCPUs (Intel Xeon), summing to 10 min.", "r²SCAN+U single point, 10 runs (spin-polarised): from 18 s (40 atoms, 18 k-points, light settings) to 1.7 min (40 atoms, 54 k-points) on 16 vCPUs, summing to 7.4 min.", "r²SCAN+U search for the lowest filling of the orbitals, 2 runs (20 atoms, 8 k-points, spin-polarised, light settings): 28 s to 3.7 min each on 4 vCPUs (Intel Xeon).", "r²SCAN+U relaxation (20 atoms, 36 k-points, spin-polarised, 8 steps): 2.4 min on 16 vCPUs (Intel Xeon).", "r²SCAN+U single point with band energies, 4 runs (20 atoms, spin-polarised): from 27 s (24 k-points, bands at 16 k-points) to 89 s (108 k-points, bands at 84 k-points) on 16 vCPUs (Intel Xeon), summing to 4.0 min.", "r²SCAN+U+SOC single point with band energies, 2 runs (20 atoms, 24 k-points): 92 s (bands at 16 k-points) and 26 min (with a search for the band edges over many further k-points) on 16 vCPUs.", "Together these used 12 vCPU-hours."]}}